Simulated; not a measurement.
{"formula": "TiCr2", "space_group": "P6_3/mmc", "property": "relaxed structure and ground state", "method": {"name": "PBE0", "program": "dft", "in_general": "The crystal is relaxed with density functional theory in a plane-wave PAW code, using PBE0, a hybrid functional with a quarter of exact exchange, with spin. DFT starts from a learned potential's guess (PET-MAD or PET-OMat) where that lies near the starting structure, and from the starting structure too where the guess goes far. A few collinear magnetic orders are tried wherever a moment survives, and the relaxation keeps the starting symmetry unless such an order lowers it. All this is at 0 K, for perfectly ordered crystals, without zero-point energy, spin–orbit coupling, a Hubbard U or long-range dispersion forces. Here r²SCAN relaxes each crystal first and searches its magnetic orders. PBE0 then relaxes it again on a coarser k-mesh, and its energy is corrected to the usual mesh by the change that r²SCAN shows between the two. In HSE06, where we tested it, that leaves an error of about 2 meV per atom in an insulator, and up to 20 in a metal. Where both functionals give a crystal no moments and a gap of over 0.15 eV, and r²SCAN shows that the coarser mesh displaces its structure, that is corrected in the same way.", "caveats": ["In a magnetic alloy or element, PBE0 has several states of the d orbitals, and one of lower symmetry may lie below this one. In our tests in HSE06 one did in four of eight such metals, by 0.04 to 0.21 eV per atom."]}, "notes": ["In a magnetic alloy or element, PBE0 has several states of the d orbitals, and one of lower symmetry may lie below this one. In our tests in HSE06 one did in four of eight such metals, by 0.04 to 0.21 eV per atom.", "PBE0 began from r²SCAN's result, and ran on a coarser k-mesh. Its energy is corrected to the usual mesh by the change that r²SCAN shows between the two, which in a metal leaves it uncertain by 5 to 20 meV per atom."], "structure": {"cell": {"a": 4.911, "c": 7.849}, "sites": [["Ti", "4f", "1/3", "2/3", 0.0625], ["Cr", "2a", 0, 0, 0], ["Cr", "6h", 0.8304, 0.6608, 0.25]], "relaxed_in": "PBE0", "starting_structure": "a measured one from the Crystallography Open Database", "before_relaxation": {"space_group": "P6_3/mmc", "cell": {"a": 4.932, "c": 8.005}, "sites": [["Ti", "4f", "1/3", "2/3", 0.0625], ["Cr", "2a", 0, 0, 0], ["Cr", "6h", 0.833, 0.666, 0.25]]}}, "values": {"volume_Å3_per_atom": 13.66, "density_g_per_cm3": 6.15, "band_gap_eV": 0.0, "magnetic_order": "ferrimagnetic", "net_spin_moment_μB_per_formula_unit": 0.22, "largest_atomic_spin_moment_μB": 2.18}, "measured": ["Measured at an unlisted temperature: a = 4.932 Å and c = 8.005 Å (Dopovidi Akademii Nauk Ukrains'koi RSR, Seriya A: Fiziko-Tekhnichni ta Matematichni Nauki, page 837, 1970; COD 1525361). The relaxed volume is 2.8% smaller. In the measured cell, the relaxed fractional coordinates put every atom within 0.03 Å of its measured place."], "notes_on_the_results": {"notes": ["Relaxed TiCr₂: space group P6_3/mmc, 12 atoms in the primitive cell, 13.66 Å³ per atom, 6.15 g/cm³", "Neighbours: Ti has 12 Cr (3 at 2.82, 6 at 2.86 and 3 at 2.88 Å) and 4 Ti (1 at 2.94 and 3 at 3.00 Å). Cr1 has 6 Cr at 2.44 Å and 6 Ti at 2.88 Å [icosahedron]. Cr2 has 6 Cr (2 at 2.41, 2 at 2.44 and 2 at 2.50 Å) and 6 Ti (2 at 2.82 and 4 at 2.86 Å) [icosahedron].", "Formation energy: 0.612 eV per atom, from ω-Ti (space group P6/mmm; PBE0 puts this form 12 meV per atom lower than hcp Ti) and antiferromagnetic bcc Cr (space group Im-3m).", "Magnetism: ferrimagnetic, with a net moment of 0.22 μB per formula unit (μ₀M = 0.063 T). Spins are parallel out to 2.41 Å, and opposed in all of the Cr1–Cr2 pairs at 2.44 Å and in none of the Cr2–Cr2 pairs at 2.50 Å. The moments within atomic spheres, whose radii are about 0.4 of each atom's shortest bond and so grow with it, are Ti −0.42, Cr1 −2.18, Cr2 1.23 μB. r²SCAN gives smaller moments or none. These came from a start with parallel high spins in PBE0, which ended 44 meV per atom below its run from r²SCAN's state, before any atom moved. Opposed spins of that size weren't tried, so they may lie lower.", "r²SCAN had relaxed the crystal to 13.25 Å³ per atom.", "Band gap (PBE0): none, so it is a metal."]}, "run_times": {"this_calculation": ["r²SCAN single point, 13 runs (12 atoms): from 9 s (320 k-points, light settings) to 38 s (320 k-points, spin-polarised, light settings) on 4 vCPUs (AMD EPYC), summing to 4.0 min.", "r²SCAN single point, 16 runs (spin-polarised): from 12 s (12 atoms, 320 k-points, light settings) to 91 s (24 atoms, 160 k-points, light settings) on 16 vCPUs, summing to 8.5 min.", "r²SCAN relaxation, 7 runs (12 atoms): from 8 s (320 k-points, 5 steps) to 97 s (320 k-points, spin-polarised, 7 steps) on 16 vCPUs (AMD EPYC), summing to 4.2 min.", "r²SCAN single point, 3 runs (12 atoms, spin-polarised, light settings): from 3.8 min to 6.4 min (both of those: 245 k-points) on 4 vCPUs (AMD EPYC), summing to 14 min.", "r²SCAN single point (24 atoms, 120 k-points, spin-polarised, light settings): 3.0 min on 16 vCPUs (AMD EPYC).", "PBE0 single point, 3 runs (12 atoms, 100 k-points): from 57 s to 6.1 min (spin-polarised) on 16 vCPUs (AMD EPYC), summing to 13 min.", "PBE0 relaxation (12 atoms, 100 k-points, spin-polarised, 7 steps): 12 min on 16 vCPUs (AMD EPYC).", "Together these used 12 vCPU-hours."]}}